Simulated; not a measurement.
{"formula": "Co4As3S5", "space_group": "R3", "property": "plasma frequency and Fermi velocity", "method": {"name": "r²SCAN", "program": "The DFT code and BoltzTraP2 26.3.1", "known_error": "In our tests on 28 metals, its plasma frequencies missed the measured ones by 13% in the median and were mostly too high, most of all in the magnets Fe and FeSn, at 1.7 and 2.6 times the measured."}, "notes": ["BoltzTraP2 interpolated the bands from 586 irreducible k-points. The sums over the Fermi surface are at 300 K, without spin–orbit coupling. The plasma frequency is Drude's, unscreened. All electrons are taken to have one mean free path λ, which isn't calculated. Correlations that make electrons heavier are left out.", "These are the figures of the magnetic order that is given, and can change much with that order.", "The remaining notes are on the crystal's structure and ground state.", "r²SCAN can give a metal moments that are too large, or that the real one lacks, and can choose the wrong order."], "caution": "Some of these results are doubtful; see the notes after them.", "structure": {"cell": {"a": 7.859, "c": 9.588}, "sites": [["Co", "3a", 0, 0, 0], ["Co", "9b", 0.0007, 0.5067, 0.992], ["As", "9b", 0.0074, 0.2519, 0.8672], ["S", "3a", 0, 0, 0.3781], ["S", "3a", 0, 0, 0.6058], ["S", "9b", 0.0909, 0.6772, 0.7876]], "relaxed_in": "r²SCAN", "starting_structure": "a calculated one, made by putting other elements into a structure from the Materials Project or the Crystallography Open Database and relaxing it with the learned potential PET-OMat"}, "values": {"plasma_frequency_eV": 1.37, "rms_fermi_velocity_1e5_m_per_s": 1.87, "resistivity_times_mean_free_path_1e-16_ohm_m2": 54.2, "lowest_plasma_frequency_eV": 1.15, "highest_plasma_frequency_eV": 1.47, "resistivity_times_mean_free_path_along_best_axis_1e-16_ohm_m2": 49.5, "resistivity_times_mean_free_path_along_worst_axis_1e-16_ohm_m2": 67.0, "spin_polarisation_of_current_percent": 100}, "ground_state": {"method": "r²SCAN", "program": "dft", "energy_above_hull_meV_per_atom": 40, "magnetic_order": "ferromagnetic"}, "notes_on_the_results": {"notes": ["The plasma frequency is 1.47 eV in the ab plane and 1.15 along c, with a root mean square of 1.37.", "The resistivity times λ is 49.5 × 10⁻¹⁶ Ω m² in the ab plane and 67.0 along c, with a harmonic mean of 54.2.", "The mean plasma frequency is 1.37 eV for the majority spin and 0.00 eV for the minority spin, which add in squares. In these sums the two spins have 0.29 and 0.00 states per eV and atom. With one relaxation time, the current's spin polarisation is 100%, in favour of the majority spin.", "In this method it has few carriers, whose number rests on a slight overlap of the bands, so these figures are only rough."]}, "run_times": {"this_property": ["r²SCAN single point with band energies, 5 runs (12 atoms, 648 k-points, spin-polarised): from 37 s (bands at 78 k-points) to 86 s (bands at 586 k-points) on 16 vCPUs (AMD EPYC), summing to 5.0 min.", "BoltzTraP2, band interpolation and Boltzmann transport, 3 runs (12 atoms, 7 bands): from 2 s (78 irreducible k-points) to 4 s (586 irreducible k-points) on 4 vCPUs (AMD EPYC), summing to 9 s.", "Together these used 81 vCPU-minutes."]}}